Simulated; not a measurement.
{"formula": "TaW3", "space_group": "Fm-3m", "property": "Bader charges", "method": {"name": "r²SCAN, with Bader's analysis of the density", "program": "our DFT code", "known_error": "In our tests on over 100 crystals, our DFT code's and VASP's mean charges of an element differed by 0.01 e in the median, and by about 0.3 e at most, in perchlorates, where our DFT code's match a calculation with all the electrons."}, "notes": ["Sites are numbered by element in the order of the structure's list, and are given only where an element's atoms differ by 0.05 e or more.", "A Bader charge is not an oxidation state: in a salt it's usually smaller, and in an alloy it also counts how the atoms share the space.", "Our own script averages the atoms' charges, and gives any maximum of the density on a bond between two like atoms of a non-metal or metalloid to those atoms.", "Electrons between the atoms, as in an electride, count as an atom's unless the density has a maximum there.", "The values leave out spin–orbit coupling."], "structure": {"cell": {"a": 6.39}, "sites": [["Ta", "4a", 0, 0, 0], ["W", "4b", 0.5, 0.5, 0.5], ["W", "8c", 0.25, 0.25, 0.25]], "relaxed_in": "r²SCAN", "starting_structure": "a calculated one from the Open Quantum Materials Database"}, "values": {"mean_charges_e": {"Ta": 0.77, "W": -0.26}, "charges_of_unlike_sites_e": {"W1": -0.1, "W2": -0.33}, "mean_basin_volumes_Å3": {"Ta": 14.0, "W": 17.1}}, "ground_state": {"method": "r²SCAN", "program": "our DFT code", "energy_above_hull_meV_per_atom": 6, "magnetic_order": "none"}, "run_times": {"this_property": ["Our DFT code, r²SCAN single point with Bader charges (4 atoms, 15×15×15 k-mesh): 16 s on 4 vCPUs (AMD EPYC)."]}}